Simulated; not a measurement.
{"formula": "MgRhPtAl", "space_group": "F-43m", "property": "Bader charges", "method": {"name": "r²SCAN, with Bader's analysis of the density", "program": "our DFT code", "known_error": "In our tests on over 100 crystals, our DFT code's and VASP's mean charges of an element differed by 0.01 e in the median, and by about 0.3 e at most, in perchlorates, where our DFT code's match a calculation with all the electrons."}, "notes": ["A Bader charge is not an oxidation state: in a salt it's usually smaller, and in an alloy it also counts how the atoms share the space.", "Our own script averages the atoms' charges, and gives any maximum of the density on a bond between two like atoms of a non-metal or metalloid to those atoms.", "Electrons between the atoms, as in an electride, count as an atom's unless the density has a maximum there.", "The values leave out spin–orbit coupling."], "structure": {"cell": {"a": 6.098}, "sites": [["Mg", "4a", 0, 0, 0], ["Rh", "4c", 0.25, 0.25, 0.25], ["Pt", "4d", 0.75, 0.75, 0.75], ["Al", "4b", 0.5, 0.5, 0.5]], "relaxed_in": "r²SCAN", "starting_structure": "a calculated one from the Alexandria database"}, "values": {"mean_charges_e": {"Mg": 1.62, "Rh": -1.42, "Pt": -2.21, "Al": 2.01}, "mean_basin_volumes_Å3": {"Mg": 4.7, "Rh": 21.1, "Pt": 25.3, "Al": 5.6}}, "ground_state": {"method": "r²SCAN", "program": "our DFT code", "energy_above_hull_meV_per_atom": 66, "magnetic_order": "none"}, "run_times": {"this_property": ["Our DFT code, r²SCAN single point with Bader charges (4 atoms, 16×16×16 k-mesh): 11 s on 4 vCPUs (AMD EPYC)."]}}